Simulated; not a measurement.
{"formula": "ZrNbSi", "space_group": "Pnma", "property": "orbital make-up of the electronic states", "method": {"name": "r²SCAN, with Löwdin's projections of the states", "program": "our DFT code", "known_error": "In our tests on 61 crystals, our DFT code and VASP agreed within 0.05 eV on a centre and 1 point on a share nine times in ten, but another choice of orbitals often changes a share by 10 to 60% of itself, and typically moves a centre by 0.1 eV, or by 0.3 for an early metal's d and 0.7 for a metal's p."}, "notes": ["Our DFT code projects the states on free atoms' orbitals, made orthogonal by Löwdin's method, and our own script averages over energy, so counts and shares are approximate.", "A shell's centre is the mean energy of the middle 80% of its filled states, over all its element's atoms, and its marks are the means around their 10% and 90% points. Its count includes its share of the bonds, so a formally empty shell has one too.", "Energies are from the Fermi level, and states are counted down to −17 eV. A shell may have gaps between its marks, so its centre is a mean and needn't be a level. Weight in a distant band can pull a mark far out, and the centre too.", "Densities of states are of both spins, and are converged to about 5%, except beside narrow peaks and in dips. Those at the Fermi level are averaged over about 0.1 eV, so beside a steep edge they take in its tail.", "The rest of the states lies in shells that aren't named, such as most elements' outer s, or in no orbital, as between the atoms. Most metals' empty p shells aren't projected on, so their neighbours' counts and shares take in part of that weight."], "values": {"filled_shells": {"Zr 4d": {"electrons_per_atom": 3.0, "centre_eV": -1.72, "lower_mark_eV": -5.1, "upper_mark_eV": -0.4}, "Nb 4d": {"electrons_per_atom": 4.3, "centre_eV": -1.76, "lower_mark_eV": -4.7, "upper_mark_eV": -0.4}, "Si 3p": {"electrons_per_atom": 3.0, "centre_eV": -2.74, "lower_mark_eV": -4.3, "upper_mark_eV": -0.9}}, "states_at_the_fermi_level_per_eV_per_atom": 0.56, "mean_states_per_eV_per_atom_in_ranges_from_the_fermi_level": {"−1.5 to 0 eV": 1.1, "−0.3 to 0 eV": 0.58, "0 to 0.3 eV": 0.44, "0 to 1.5 eV": 0.39}, "shares_at_the_fermi_level_percent": {"Nb 4d": 43, "Zr 4d": 39, "Si 3p": 10, "the rest": 8}, "states_at_the_fermi_level_per_eV_per_atom_of_its_element": {"Zr 4d": 0.66, "Nb 4d": 0.74, "Si 3p": 0.16}}, "structure": {"cell": {"a": 7.007, "b": 3.639, "c": 8.498}, "sites": [["Zr", "4c", 0.0461, 0.25, 0.1667], ["Nb", "4c", 0.1305, 0.25, 0.5589], ["Si", "4c", 0.2516, 0.25, 0.8605]], "relaxed_in": "r²SCAN", "starting_structure": "a calculated one from the Open Quantum Materials Database"}, "ground_state": {"method": "r²SCAN", "program": "our DFT code", "energy_above_hull_meV_per_atom": 0, "magnetic_order": "none"}, "notes_on_the_results": {"notes": ["Within 1.5 eV of the Fermi level the density of states, per eV and atom and averaged over about 0.1 eV, is highest (1.64) at −1.10 eV. It stays above half of that from −1.43 to −0.38 eV. Within 1.5 eV of the Fermi level it is lowest (0.22) at +0.45 eV."]}, "run_times": {"this_property": ["Our DFT code, r²SCAN single point with density of states (12 atoms, 250 k-points, 1,440-point k-mesh for the density of states): 34 s on 16 vCPUs (AMD EPYC)."]}}